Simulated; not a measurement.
{"formula": "BaGeN2", "space_group": "Cmce", "property": "spin–orbit splittings at the band edges", "method": {"name": "r²SCAN with spin–orbit coupling", "program": "dft", "known_error": "In our tests on 11 semiconductors with no atom heavier than tellurium, r²SCAN's split-off energies were typically 5% under the measured ones (in Carrier and Wei, arXiv:cond-mat/0403409), while its gaps are usually too narrow, and its spin splittings have had only one test against measurement (Sakano et al., arXiv:1205.3005)."}, "notes": ["The bands, and so the gap, were made self-consistent with spin–orbit coupling, with no atom moved.", "The crystal has an inversion, which with time reversal keeps every level twofold, so no band's spins are split.", "The remaining notes are on the crystal's structure and ground state.", "The gap in r²SCAN is typically 20 to 30% too narrow, by our tests."], "values": {"r²SCAN_gap_without_the_coupling_eV": 2.7, "r²SCAN_gap_with_the_coupling_eV": 2.7, "valence_top_at": "Γ", "conduction_bottom_at": "Γ", "valence_spin_splitting_meV": 0, "valence_spin_splitting_coefficient_α_eV_Å": 0, "conduction_spin_splitting_meV": 0, "conduction_spin_splitting_coefficient_α_eV_Å": 0}, "structure": {"cell": {"a": 5.807, "b": 11.868, "c": 7.701}, "sites": [["Ba", "8f", 0, 0.1715, 0.0714], ["Ge", "8f", 0, 0.0554, 0.6453], ["N", "8e", 0.25, 0.3775, 0.25], ["N", "8f", 0, 0.1004, 0.4066]], "relaxed_in": "r²SCAN", "starting_structure": "a calculated one from the Open Quantum Materials Database"}, "ground_state": {"method": "r²SCAN", "program": "dft", "energy_above_hull_meV_per_atom": 0, "magnetic_order": "none"}, "notes_on_the_results": {"notes": ["Without the coupling, neither edge is a threefold level that lies clear of the other bands, so no split-off energy is given."]}, "run_times": {"this_property": ["r²SCAN+SOC single point with band energies (16 atoms, 45 k-points, with a search for the band edges over many further k-points): 23 s on 16 vCPUs (AMD EPYC)."]}}